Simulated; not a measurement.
{"formula": "Te2SO4F6", "space_group": "P2_12_12_1", "property": "band gap", "method": {"name": "HSE06, without phonons or spin–orbit coupling, but for the values that name the coupling", "program": "dft"}, "notes": ["HSE06's band edges were sought on its k-mesh, at points where the ground state's bands lie at or near their edges, and where its own levels pointed to a narrower gap. So a place that symmetry doesn't fix is usually taken from those bands, and is only rough.", "The change that spin–orbit coupling makes to the gap is from HSE06 made self-consistent with it.", "HSE06's band edges weren't searched for again with the coupling, so its gap with that may really be narrower.", "Coordinates of k are in the reciprocal axes of the conventional cell."], "caution": "The crystal's structure or ground state is in some doubt; see the notes after the results.", "structure": {"cell": {"a": 9.019, "b": 9.086, "c": 9.698}, "sites": [["Te", "4a", 0.0446, 0.1529, 0.0336], ["Te", "4a", 0.0632, 0.6724, 0.9165], ["S", "4a", 0.1597, 0.4589, 0.2165], ["O", "4a", 0.0445, 0.3508, 0.1754], ["O", "4a", 0.1327, 0.5081, 0.3604], ["O", "4a", 0.1586, 0.5865, 0.1229], ["O", "4a", 0.1915, 0.6108, 0.7138], ["F", "4a", -0.0067, 0.9766, 0.6027], ["F", "4a", 0.0857, 0.9704, 0.9406], ["F", "4a", 0.0656, 0.2213, 0.7298], ["F", "4a", 0.1057, 0.2005, 0.4721], ["F", "4a", 0.1515, 0.0767, 0.1805], ["F", "4a", 0.2297, 0.2195, 0.9672]], "relaxed_in": "r²SCAN", "starting_structure": "a calculated one from the Materials Project"}, "values": {"band_gap_eV": 5.67, "gap_type": "indirect", "valence_top_at": "near k = (0, 0, 0.22)", "conduction_bottom_at": "zone-boundary point k = (0, 0.5, 0.5)", "least_direct_gap_eV": 5.73, "least_direct_gap_at": "near k = (0, 0, 0.22)", "band_gap_with_spin_orbit_eV": 5.52, "gap_type_with_spin_orbit": "indirect, but nearly direct", "least_direct_gap_with_spin_orbit_eV": 5.55}, "ground_state": {"method": "r²SCAN", "program": "dft", "energy_above_hull_meV_per_atom": 0, "band_gap_eV": 4.7, "band_gap_with_spin_orbit_eV": 4.56, "magnetic_order": "none"}, "notes_on_the_results": {"notes": ["The remaining notes are on the crystal's structure and ground state.", "The ground state's band edges weren't searched for again with spin–orbit coupling, so its gap with that may be too wide."], "on_the_method": {"known_error": "In our tests on crystals other than halides to which it gave 4 to 6 eV, HSE06 missed 14 measured band gaps by 0.4 eV on average, nearly always too narrow, and 28 edges of absorption by as much, either way."}}, "run_times": {"this_property": ["HSE06 single point with band energies, 2 runs (52 atoms): 2.1 min (8 k-points, bands at 6 k-points) and 2.8 min (4 k-points, bands at 3 k-points) on 32 vCPUs.", "HSE06+SOC single point with band energies (52 atoms, 4 k-points, bands at 3 k-points): 14 min on 32 vCPUs (Intel Xeon).", "Together these used 9.9 vCPU-hours."]}}